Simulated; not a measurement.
{"material": "amorphous Al₆₄Si₃₆ oxide", "family": "amorphous high-κ oxides", "design": {"base": "Al", "second": "Si", "second_percent": 36, "third": null, "third_percent": 0, "fourth": null, "fourth_percent": 0, "nitrogen": 0}, "nominal_atomic_percent": {"Al": 23.88, "O": 62.69, "Si": 13.43}, "method": "One cell of this glass, which learned potentials quenched from the melt and DFT then relaxed. One cell's values scatter about the glass's. Springs kept the hot anions from pairing. So fast a quench leaves more disorder than a real glass has, and the composition may really crystallise or unmix. VASP then calculated the cells in r²SCAN+rVV10 at one k-point, without spin. A learned potential proposes how the ions follow a strain or a field, and directions in which it slides are pinned. That can leave one cell's modulus a fifth too high. The moduli are Voigt's averages, an upper bound. Neighbours are counted within 1.32 times the cation's usual distance to its three nearest anions, and their means are over the cations. The mean bond length averages each kind of bond's median. The formation energy is from the elements' crystals and molecules, with no correction. The electrons' responses are plain r²SCAN's. The spectrum is of independent electrons on a finer mesh, with the empty bands raised by HSE06's shift. Tauc's line is fitted where α is 30,000 to 200,000 per cm, and no gap is given where it ends well below the cells' lowest transitions. The index is at 633 nm, from ε∞ in a finite field, with that spectrum's dispersion.", "check_against_measurements": {"summary": "Against measurements on dense films and bulk glasses of oxides and oxynitrides, this method's mean error, and its root-mean-square error in a change, were: density 1% low and 5% (45 cases); Young's modulus 18% low and 21% (29 cases); index 1% high and 3% (34 cases); dielectric constant κ 3% low and 37% (76 cases); Tauc gap 13% low and 23% (31 cases, and 1 with no value). Over amorphous materials of all sorts, they were 1% high and 2% for 50 bond lengths, and 1% high and 13% for 53 coordination numbers. No formation energy or thermal conductivity was compared.", "properties": {"density": {"bar": "met", "least_change_taken_as_resolved": "12%"}, "Young's modulus": {"bar": "missed, with an error in a change of 21% (23% among films), against a bar of 11% and 64% for predicting no change", "least_change_taken_as_resolved": "26%"}, "refractive index": {"bar": "missed, with an error in a change of 4.1% among films, against a bar of 3.5% and 19% for predicting no change", "least_change_taken_as_resolved": "7%"}, "dielectric constant κ": {"bar": "missed, with an error in a change of 37% (45% among films), against a bar of 15% and 90% for predicting no change", "least_change_taken_as_resolved": "57%"}, "Tauc gap": {"bar": "missed, with an error in a change of 23%, against a bar of 9% and 39% for predicting no change", "least_change_taken_as_resolved": "26%"}, "mean bond length": {"bar": "missed, with an error in a change of 2.7% among films, against a bar of 2% and 22% for predicting no change", "least_change_taken_as_resolved": "4%"}, "mean coordination number": {"bar": "missed, with an error in a change of 13% (15% among films), against a bar of 10% and 69% for predicting no change", "least_change_taken_as_resolved": "17%"}}}, "atoms_in_the_cell": {"Al": 24, "O": 64, "Si": 14}, "density_g_per_cm3": 2.821, "youngs_modulus_gpa": 117.05, "mean_coordination": 4.316, "mean_bond_length_angstrom": 1.74, "formation_energy_ev_per_atom": -3.085, "static_dielectric_constant": 6.878, "refractive_index": 1.6, "tauc_gap_ev": 6.234, "bulk_modulus_gpa": 78.746, "shear_modulus_gpa": 46.735, "electronic_dielectric_constant": 2.526, "hse06_gap_between_levels_at_gamma_ev": 5.555, "failures": [], "structure_from_the_learned_potential": {"cubic_cell_side_angstrom": 10.709, "positions_angstrom": {"Al": [[7.222, 10.294, 0.348], [5.509, 8.218, 0.119], [1.872, 6.949, 4.4], [5.852, 5.562, 5.978], [2.994, 9.078, 7.942], [0.391, 3.49, 8.267], [9.927, 2.082, 6.158], [5.665, 9.536, 5.725], [0.905, 0.611, 9.63], [8.104, 4.344, 10.278], [8.467, 9.616, 5.708], [1.59, 4.034, 5.29], [9.892, 5.887, 2.914], [3.7, 10.107, 10.664], [1.72, 6.083, 7.512], [3.297, 6.81, 10.081], [3.159, 1.706, 3.663], [8.511, 7.227, 0.625], [1.019, 0.205, 1.681], [7.697, 3.795, 7.676], [8.457, 1.118, 8.322], [2.976, 3.091, 8.722], [5.637, 10.647, 8.824], [5.787, 5.815, 1.151]], "O": [[9.196, 7.479, 2.218], [1.422, 9.895, 8.159], [8.162, 0.574, 1.394], [0.421, 9.482, 2.399], [9.905, 2.487, 2.296], [10.425, 5.231, 1.446], [3.868, 10.191, 8.937], [0.005, 4.364, 9.75], [4.574, 4.458, 6.233], [0.034, 6.416, 7.732], [4.985, 4.802, 2.266], [10.082, 0.292, 8.661], [7.547, 5.667, 0.669], [0.254, 7.095, 3.704], [7.353, 8.506, 0.397], [2.126, 0.073, 0.291], [9.346, 2.711, 7.869], [4.071, 3.714, 9.917], [3.612, 8.372, 0.137], [1.916, 8.569, 5.0], [7.424, 0.147, 9.38], [2.031, 4.462, 8.088], [5.913, 8.663, 8.885], [9.875, 9.096, 6.706], [1.99, 5.911, 0.012], [5.794, 0.056, 7.079], [9.763, 6.962, 10.185], [5.545, 7.394, 2.018], [9.142, 9.201, 4.165], [3.265, 6.786, 3.399], [5.226, 1.453, 9.659], [1.467, 3.522, 1.084], [1.574, 1.59, 2.747], [8.781, 5.086, 3.896], [3.902, 9.264, 6.406], [6.831, 10.636, 4.922], [0.886, 4.043, 3.678], [10.582, 0.881, 0.471], [5.048, 6.443, 10.397], [4.454, 2.2, 2.683], [2.793, 7.306, 8.339], [6.141, 3.057, 0.873], [5.486, 2.04, 5.425], [8.779, 2.6, 4.978], [8.731, 2.756, 10.644], [0.323, 0.73, 6.213], [4.683, 8.789, 4.206], [6.682, 3.798, 9.275], [6.808, 3.39, 3.449], [3.158, 0.143, 4.326], [8.575, 5.1, 8.657], [7.018, 8.57, 6.356], [7.013, 2.178, 7.43], [6.006, 6.45, 7.44], [5.426, 10.057, 0.448], [1.446, 2.15, 8.988], [7.336, 4.492, 5.984], [8.406, 0.542, 6.575], [0.421, 3.408, 6.406], [2.979, 2.904, 4.986], [3.726, 2.253, 7.419], [1.872, 5.761, 5.711], [8.303, 7.581, 8.264], [5.741, 6.462, 4.52]], "Si": [[9.23, 1.705, 1.026], [4.29, 2.902, 6.095], [0.829, 4.859, 0.326], [6.79, 7.78, 7.814], [10.121, 8.499, 3.166], [9.461, 6.531, 8.667], [3.246, 9.4, 4.894], [0.054, 10.263, 7.286], [6.696, 1.116, 6.158], [7.946, 3.875, 4.499], [5.565, 3.307, 2.397], [0.727, 3.034, 2.431], [4.808, 7.225, 3.479], [5.481, 2.951, 10.071]]}}, "structure_relaxed_by_dft": {"cubic_cell_side_angstrom": 10.672, "positions_angstrom": {"Al": [[7.189, 10.229, 0.374], [5.504, 8.154, 0.147], [1.868, 6.884, 4.389], [5.802, 5.533, 5.96], [2.995, 9.066, 7.913], [0.345, 3.479, 8.264], [9.853, 2.048, 6.165], [5.648, 9.527, 5.693], [0.906, 0.594, 9.634], [8.389, 4.319, 10.154], [8.424, 9.62, 5.706], [1.547, 3.992, 5.262], [9.839, 5.875, 2.93], [3.682, 10.032, 10.655], [1.736, 6.071, 7.478], [3.337, 6.743, 10.013], [3.11, 1.686, 3.631], [8.529, 7.195, 0.608], [1.034, 0.178, 1.716], [7.656, 3.838, 7.631], [8.415, 1.174, 8.393], [2.949, 3.095, 8.727], [5.616, 10.614, 8.813], [5.873, 5.723, 1.098]], "O": [[9.172, 7.471, 2.219], [1.411, 9.856, 8.168], [8.114, 0.53, 1.45], [0.475, 9.411, 2.441], [9.812, 2.546, 2.221], [10.416, 5.272, 1.462], [3.845, 10.177, 8.932], [10.486, 4.331, 9.796], [4.523, 4.429, 6.236], [0.075, 6.497, 7.665], [4.985, 4.801, 2.249], [10.046, 0.323, 8.661], [7.645, 5.595, 0.622], [0.231, 7.054, 3.752], [7.343, 8.448, 0.382], [2.132, 0.067, 0.326], [9.3, 2.736, 7.857], [4.125, 3.754, 9.82], [3.607, 8.296, 0.14], [1.92, 8.479, 5.054], [7.398, 0.116, 9.374], [1.943, 4.465, 8.149], [5.853, 8.641, 8.85], [9.815, 9.077, 6.712], [1.969, 5.876, 10.593], [5.796, 0.056, 7.072], [9.78, 6.973, 10.113], [5.573, 7.334, 1.984], [9.117, 9.195, 4.176], [3.239, 6.781, 3.345], [5.262, 1.487, 9.602], [1.449, 3.523, 1.053], [1.514, 1.608, 2.739], [8.691, 5.069, 3.847], [3.886, 9.313, 6.366], [6.84, 10.626, 4.922], [0.841, 4.052, 3.654], [10.54, 0.809, 0.518], [5.089, 6.394, 10.344], [4.4, 2.185, 2.649], [2.84, 7.281, 8.275], [6.133, 3.07, 0.87], [5.427, 2.011, 5.419], [8.745, 2.587, 4.955], [8.677, 2.578, 10.484], [0.333, 0.728, 6.21], [4.678, 8.738, 4.191], [6.781, 3.834, 9.265], [6.752, 3.327, 3.447], [3.08, 0.073, 4.169], [8.592, 5.163, 8.49], [6.981, 8.535, 6.317], [6.967, 2.219, 7.413], [5.996, 6.413, 7.422], [5.402, 10.006, 0.467], [1.412, 2.17, 9.033], [7.277, 4.471, 5.939], [8.391, 0.589, 6.6], [0.4, 3.385, 6.401], [2.935, 2.865, 4.961], [3.627, 2.233, 7.399], [1.896, 5.694, 5.697], [8.256, 7.646, 8.269], [5.703, 6.409, 4.496]], "Si": [[9.175, 1.641, 1.012], [4.231, 2.872, 6.086], [0.806, 4.868, 0.322], [6.744, 7.769, 7.787], [10.093, 8.467, 3.194], [9.445, 6.604, 8.575], [3.224, 9.342, 4.853], [0.044, 10.235, 7.292], [6.679, 1.139, 6.163], [7.889, 3.846, 4.471], [5.525, 3.285, 2.378], [0.684, 3.046, 2.398], [4.802, 7.173, 3.428], [5.543, 2.988, 10.004]]}}, "run_times": ["melt and quench on the learned potential PET-MAD-S 1.6 (with VASP's single points, to correct its pressure), 6 runs (99 to 102 atoms): 2,758 to 7,194 s each on 4 vCPUs (AMD EPYC, Intel Xeon).", "r²SCAN+rVV10 relaxation in VASP, 6 runs (99 to 102 atoms): 201 to 359 s each on 16 vCPUs (AMD EPYC, Intel Xeon).", "r²SCAN response to a field in VASP, 4 runs (99 to 102 atoms): 758 to 1,826 s each on 16 vCPUs (AMD EPYC).", "r²SCAN+rVV10 force constants in VASP, 4 runs (99 to 102 atoms): 426 to 543 s each on 16 vCPUs (AMD EPYC).", "r²SCAN+rVV10 elastic constants in VASP, 6 runs (99 to 102 atoms): 780 to 1,011 s each on 16 vCPUs (AMD EPYC).", "HSE06 levels in VASP, 4 runs (99 to 102 atoms): 121 to 138 s each on 16 vCPUs (AMD EPYC).", "r²SCAN optical spectrum in VASP, 4 runs (99 to 102 atoms): 314 to 677 s each on 16 vCPUs (AMD EPYC, Intel Xeon)."]}